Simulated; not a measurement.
{"material": "Hf on H-terminated diamond(110)", "family": "contacts to diamond", "design": {"semiconductor": "diamond", "face": "(110)", "contact": "Hf", "termination": "H"}, "name": "Hf on H-terminated diamond(110)", "semiconductor": "diamond", "semiconductor_face": "(110)", "contact": "Hf", "contact_structure": "hcp", "contact_space_group": "P6_3/mmc", "spin": "none, so any magnetic order is left out", "terminating_element": "H", "segregated_element": null, "method": "Periodic cells of alternating semiconductor and contact, each with two interfaces and its own orientation of the contact, which takes the strain. The learned potential PET-MAD chose each cell's endings and arrangement. Our DFT code then relaxed all but the semiconductor's middle in r²SCAN (PAW, 480 eV). A barrier joins r²SCAN's Fermi level to the bulk's HSE06 band edges through the electrostatic potential in that middle, with spin–orbit coupling in the valence edge. It and the interface energy are means of the cell's two interfaces. The interface energy is against the bulk semiconductor and the strained contact, whose strain energy is the learned potential's, at the chemical potentials given, which are in the middle of any range that is left free, and against the pure element for any added atoms. That with no reservoir has each cell at the potentials that favour it least, of those that the two crystals allow. A relaxation has settled once its forces are under 0.12 eV/Å and the next step promises under 0.03 eV, or once they are under 0.35 eV/Å and two steps have gained under 0.03 eV.", "check_against_measurements": {"summary": "This method failed its comparison with measurements on such contacts. Against published hole barriers of 38 contacts on bare or terminated diamond, it was 0.62 eV off (root mean square), and 0.31 eV too high on average. The difference between two contacts or terminations was 0.66 eV off, which ties with the 0.67 eV of predicting none. Compounds and interface energies are unchecked. That comparison came before terminated faces were made to keep their order, and a rerun of most of those cases was no better. The calculated gap is 5.30 eV, against a measured 5.47 (as quoted by Baumann and Nemanich, Journal of Applied Physics 83, 2072, 1998). So these values are this method's, and aren't known to be a real contact's.", "properties": {}}, "notes": ["with one cell, the barrier is that of the arrangement found, and another search could give a different one", "every interface is clean and at 0 K; the search lets the outer 3 to 4 Å of each crystal mix, which for a reactive metal can take up most or all of the contact, as that may be only 11 Å thick", "the search is short and can miss the lowest arrangement, and the barriers have no image lowering or band bending", "the k-mesh is shifted to leave out the zone's centre, so states at a band's very edge aren't sampled; a negative barrier means that the Fermi level lies in the band, and its size is rough", "VASP supplied the band edges' small steps from the k-mesh to the true extrema, and the spin–orbit shift", "each face has one terminating atom for each of its outer atoms, and the search favoured arrangements that keep that layer on it under the contact"], "caution": "Some of these results are doubtful; see the notes after them.", "electron_barrier_eV": 4.85, "hole_barrier_eV": 0.45, "hse06_band_gap_eV": 5.3, "interface_energy_J_per_m2": 1.01, "interface_energy_with_no_reservoir_J_per_m2": 1.01, "values_are": "means over the cells", "cells_without_a_result": 0, "barrier_standard_error_eV": 0.14, "barrier_standard_error_is": "from the 0.14 eV by which such a contact's cells usually scatter", "chemical_potentials_against_the_elements_eV": {"C": 0.0, "Hf": 0.0}, "cells": [{"contact_face": "(10-11)", "contact_strains_percent": [3.9, -6.2], "area_angstrom2": 35.9, "formula": "C112H16Hf24", "electron_barrier_eV": 4.85, "hole_barrier_eV": 0.45, "interface_energy_J_per_m2": 1.01, "k_mesh": [6, 6, 1], "largest_force_eV_per_angstrom": 0.226, "relaxation_settled": true, "thickest_mixed_layer_angstrom": 0.0, "contact_atoms": 24, "contact_atoms_over_3.6_angstrom_from_the_semiconductors": 24, "structure_from_the_learned_potential": {"lattice_angstrom": [[5.035, 3.561, 0.0], [-5.035, 3.561, 0.0], [-1.713, 2.482, 36.889]], "species": ["Hf", "Hf", "Hf", "Hf", "Hf", "Hf", "Hf", "Hf", "H", "H", "H", "H", "H", "H", "H", "H", "C", "C", "C", "C", "C", "C", "C", "C", "C", "C", "C", "C", "C", "C", "C", "C", "C", "C", "C", "C", "C", "C", "C", "C", "C", "C", "C", "C", "C", "C", "C", "C", "C", "C", "C", "C", "C", "C", "C", "C", "C", "C", "C", "C", "C", "C", "C", "C", "C", "C", "C", "C", "C", "C", "C", "C", "C", "C", "C", "C", "C", "C", "C", "C", "C", "C", "C", "C", "C", "C", "C", "C", "C", "C", "C", "C", "C", "C", "C", "C", "C", "C", "C", "C", "C", "C", "C", "C", "C", "C", "C", "C", "C", "C", "C", "C", "C", "C", "C", "C", "C", "C", "C", "C", "C", "C", "C", "C", "C", "C", "C", "C", "H", "H", "H", "H", "H", "H", "H", "H", "Hf", "Hf", "Hf", "Hf", "Hf", "Hf", "Hf", "Hf", "Hf", "Hf", "Hf", "Hf", "Hf", "Hf", "Hf", "Hf"], "cartesian_positions_angstrom": [[-3.832, 3.705, -14.924], [-1.302, 1.93, -14.911], [-0.878, 4.961, -14.546], [1.647, 3.19, -14.549], [-3.313, 1.836, -12.542], [-0.806, 0.039, -12.532], [2.052, 1.29, -12.266], [-0.454, 3.075, -12.248], [-1.256, 1.459, -9.07], [-1.262, 5.019, -9.072], [2.527, 2.988, -9.071], [0.003, 6.548, -9.078], [0.005, 2.988, -9.069], [1.254, 1.462, -9.074], [-2.514, 2.989, -9.077], [1.264, 5.023, -9.071], [2.519, 3.575, -8.147], [0.004, 3.581, -8.145], [-1.256, 4.431, -8.148], [-0.0, 0.016, -8.157], [3.777, 4.43, -8.148], [1.262, 4.432, -8.15], [-2.514, 3.578, -8.155], [-3.776, 4.429, -8.152], [0.002, 6.227, -6.925], [-1.259, 1.782, -6.92], [2.519, 2.667, -6.916], [-1.257, 5.347, -6.92], [-0.0, 2.664, -6.92], [-2.516, 2.665, -6.926], [1.259, 5.345, -6.921], [1.261, 1.783, -6.926], [-3.773, 4.454, -5.662], [3.779, 4.45, -5.66], [-1.258, 4.454, -5.659], [0.0, 3.562, -5.663], [1.262, 4.451, -5.661], [2.522, 3.56, -5.658], [-5.032, 3.561, -5.664], [-2.515, 3.56, -5.666], [-1.261, 1.782, -4.404], [1.255, 1.782, -4.401], [1.262, 5.34, -4.402], [-1.254, 5.346, -4.401], [-0.004, 2.673, -4.404], [0.006, 6.233, -4.405], [2.517, 2.668, -4.402], [-2.518, 2.673, -4.406], [-2.518, 3.561, -3.147], [1.259, 4.451, -3.147], [0.0, 0.0, -3.147], [-1.259, 4.451, -3.147], [0.0, 3.561, -3.147], [-1.259, 0.89, -3.147], [2.518, 3.561, -3.147], [1.259, 0.89, -3.147], [-1.259, 5.341, -1.888], [-2.518, 2.67, -1.888], [1.259, 1.78, -1.888], [0.0, 6.231, -1.888], [1.259, 5.341, -1.888], [0.0, 2.67, -1.888], [-1.259, 1.78, -1.888], [2.518, 2.67, -1.888], [0.0, 0.0, -0.629], [-1.259, 4.451, -0.629], [2.518, 3.561, -0.629], [1.259, 0.89, -0.629], [-2.518, 3.561, -0.629], [1.259, 4.451, -0.629], [0.0, 3.561, -0.629], [-1.259, 0.89, -0.629], [1.259, 1.78, 0.629], [0.0, 6.231, 0.629], [-1.259, 1.78, 0.629], [2.518, 2.67, 0.629], [-1.259, 5.341, 0.629], [-2.518, 2.67, 0.629], [1.259, 5.341, 0.629], [0.0, 2.67, 0.629], [2.518, 3.561, 1.888], [1.259, 0.89, 1.888], [0.0, 3.561, 1.888], [-1.259, 0.89, 1.888], [0.0, 0.0, 1.888], [-1.259, 4.451, 1.888], [-2.518, 3.561, 1.888], [1.259, 4.451, 1.888], [-1.259, 1.78, 3.147], [2.518, 2.67, 3.147], [1.259, 5.341, 3.147], [0.0, 2.67, 3.147], [1.259, 1.78, 3.147], [0.0, 6.231, 3.147], [-1.259, 5.341, 3.147], [-2.518, 2.67, 3.147], [-1.259, 4.451, 4.405], [-3.779, 4.448, 4.399], [3.775, 4.449, 4.402], [-0.002, -0.005, 4.405], [-2.517, 3.562, 4.404], [2.516, 3.56, 4.404], [-0.002, 3.56, 4.404], [1.258, 4.449, 4.402], [-1.259, 5.339, 5.662], [-1.262, 1.778, 5.662], [1.26, 1.778, 5.662], [-2.518, 2.67, 5.661], [1.26, 5.338, 5.663], [2.519, 2.67, 5.662], [-0.0, 6.228, 5.664], [-0.002, 2.668, 5.662], [-1.255, 4.443, 6.918], [0.003, 3.562, 6.922], [1.256, 4.446, 6.924], [-2.515, 3.565, 6.923], [2.513, 3.563, 6.923], [-3.776, 4.443, 6.923], [3.772, 4.446, 6.924], [-0.003, 0.004, 6.921], [-1.263, 5.359, 8.147], [1.261, 5.359, 8.151], [-1.262, 1.797, 8.155], [-2.52, 2.651, 8.151], [2.514, 2.649, 8.151], [-0.001, 2.647, 8.15], [1.257, 1.798, 8.147], [0.0, 6.21, 8.148], [-1.268, 4.774, 9.072], [1.267, 4.763, 9.069], [-0.004, 6.799, 9.07], [-1.253, 1.206, 9.077], [-2.521, 3.251, 9.069], [1.259, 1.203, 9.068], [2.519, 3.235, 9.075], [0.001, 3.232, 9.075], [0.484, 1.381, 12.247], [-2.042, 3.161, 12.24], [0.815, 4.408, 12.511], [3.343, 2.643, 12.506], [-4.148, 3.048, 14.525], [-1.624, 1.275, 14.525], [-1.197, 4.312, 14.885], [1.328, 2.534, 14.891], [1.237, 4.71, 17.059], [3.753, 2.928, 17.058], [-0.818, 2.375, 17.371], [-3.337, 4.154, 17.37], [-0.876, 4.569, 19.494], [1.64, 2.786, 19.493], [-2.934, 2.232, 19.809], [-0.417, 0.449, 19.807]]}, "structure_relaxed_in_r2scan": {"lattice_angstrom": [[5.035, 3.561, 0.0], [-5.035, 3.561, 0.0], [-1.55, 2.56, 36.802]], "species": ["Hf", "Hf", "Hf", "Hf", "Hf", "Hf", "Hf", "Hf", "H", "H", "H", "H", "H", "H", "H", "H", "C", "C", "C", "C", "C", "C", "C", "C", "C", "C", "C", "C", "C", "C", "C", "C", "C", "C", "C", "C", "C", "C", "C", "C", "C", "C", "C", "C", "C", "C", "C", "C", "C", "C", "C", "C", "C", "C", "C", "C", "C", "C", "C", "C", "C", "C", "C", "C", "C", "C", "C", "C", "C", "C", "C", "C", "C", "C", "C", "C", "C", "C", "C", "C", "C", "C", "C", "C", "C", "C", "C", "C", "C", "C", "C", "C", "C", "C", "C", "C", "C", "C", "C", "C", "C", "C", "C", "C", "C", "C", "C", "C", "C", "C", "C", "C", "C", "C", "C", "C", "C", "C", "C", "C", "C", "C", "C", "C", "C", "C", "C", "C", "H", "H", "H", "H", "H", "H", "H", "H", "Hf", "Hf", "Hf", "Hf", "Hf", "Hf", "Hf", "Hf", "Hf", "Hf", "Hf", "Hf", "Hf", "Hf", "Hf", "Hf"], "cartesian_positions_angstrom": [[-3.845, 3.701, -14.841], [-1.329, 1.923, -14.842], [-0.93, 4.937, -14.477], [1.588, 3.157, -14.474], [-3.279, 1.878, -12.513], [-0.766, 0.097, -12.521], [2.077, 1.294, -12.151], [-0.442, 3.071, -12.145], [-1.25, 1.461, -9.075], [-1.244, 5.034, -9.074], [2.523, 2.996, -9.077], [0.013, 6.55, -9.075], [0.012, 2.987, -9.08], [1.269, 1.464, -9.082], [-2.505, 2.988, -9.075], [1.268, 5.03, -9.077], [2.528, 3.583, -8.154], [0.006, 3.584, -8.156], [-1.252, 4.438, -8.154], [0.008, 0.019, -8.154], [3.786, 4.433, -8.153], [1.268, 4.434, -8.158], [-2.508, 3.58, -8.154], [-3.768, 4.43, -8.158], [0.005, 6.229, -6.925], [-1.256, 1.785, -6.927], [2.52, 2.669, -6.927], [-1.255, 5.348, -6.923], [0.005, 2.666, -6.928], [-2.513, 2.67, -6.925], [1.264, 5.347, -6.927], [1.264, 1.782, -6.931], [-3.771, 4.453, -5.666], [3.782, 4.454, -5.663], [-1.253, 4.454, -5.662], [0.004, 3.559, -5.665], [1.261, 4.452, -5.667], [2.521, 3.561, -5.663], [-5.03, 3.561, -5.664], [-2.513, 3.561, -5.663], [-1.255, 1.782, -4.404], [1.262, 1.78, -4.407], [1.263, 5.34, -4.407], [-1.255, 5.343, -4.403], [0.004, 2.67, -4.406], [0.005, 6.23, -4.406], [2.521, 2.67, -4.405], [-2.515, 2.671, -4.405], [-2.518, 3.561, -3.147], [1.259, 4.451, -3.147], [0.0, 0.0, -3.147], [-1.259, 4.451, -3.147], [0.0, 3.561, -3.147], [-1.259, 0.89, -3.147], [2.518, 3.561, -3.147], [1.259, 0.89, -3.147], [-1.259, 5.341, -1.888], [-2.518, 2.67, -1.888], [1.259, 1.78, -1.888], [0.0, 6.231, -1.888], [1.259, 5.341, -1.888], [0.0, 2.67, -1.888], [-1.259, 1.78, -1.888], [2.518, 2.67, -1.888], [0.0, 0.0, -0.629], [-1.259, 4.451, -0.629], [2.518, 3.561, -0.629], [1.259, 0.89, -0.629], [-2.518, 3.561, -0.629], [1.259, 4.451, -0.629], [0.0, 3.561, -0.629], [-1.259, 0.89, -0.629], [1.259, 1.78, 0.629], [0.0, 6.231, 0.629], [-1.259, 1.78, 0.629], [2.518, 2.67, 0.629], [-1.259, 5.341, 0.629], [-2.518, 2.67, 0.629], [1.259, 5.341, 0.629], [0.0, 2.67, 0.629], [2.518, 3.561, 1.888], [1.259, 0.89, 1.888], [0.0, 3.561, 1.888], [-1.259, 0.89, 1.888], [0.0, 0.0, 1.888], [-1.259, 4.451, 1.888], [-2.518, 3.561, 1.888], [1.259, 4.451, 1.888], [-1.259, 1.78, 3.147], [2.518, 2.67, 3.147], [1.259, 5.341, 3.147], [0.0, 2.67, 3.147], [1.259, 1.78, 3.147], [0.0, 6.231, 3.147], [-1.259, 5.341, 3.147], [-2.518, 2.67, 3.147], [-1.268, 4.45, 4.405], [-3.782, 4.453, 4.406], [3.772, 4.451, 4.405], [-0.004, 0.0, 4.406], [-2.526, 3.562, 4.407], [2.513, 3.562, 4.404], [-0.01, 3.561, 4.405], [1.251, 4.447, 4.406], [-1.265, 5.34, 5.663], [-1.265, 1.782, 5.661], [1.251, 1.781, 5.664], [-2.524, 2.672, 5.665], [1.256, 5.338, 5.663], [2.511, 2.672, 5.663], [-0.003, 6.231, 5.665], [-0.006, 2.676, 5.666], [-1.264, 4.448, 6.926], [-0.006, 3.568, 6.925], [1.253, 4.448, 6.924], [-2.522, 3.567, 6.926], [2.512, 3.569, 6.923], [-3.78, 4.45, 6.928], [3.773, 4.45, 6.924], [-0.003, 0.005, 6.927], [-1.272, 5.358, 8.156], [1.252, 5.361, 8.155], [-1.265, 1.8, 8.154], [-2.526, 2.649, 8.152], [2.511, 2.657, 8.151], [-0.006, 2.656, 8.154], [1.254, 1.806, 8.153], [-0.01, 6.211, 8.154], [-1.269, 4.767, 9.077], [1.262, 4.77, 9.076], [-0.002, 6.8, 9.076], [-1.264, 1.204, 9.074], [-2.538, 3.244, 9.076], [1.253, 1.216, 9.078], [2.514, 3.244, 9.074], [-0.004, 3.248, 9.074], [0.389, 1.355, 12.178], [-2.131, 3.134, 12.168], [0.706, 4.329, 12.548], [3.229, 2.551, 12.549], [-4.157, 3.053, 14.502], [-1.638, 1.275, 14.503], [-1.245, 4.287, 14.87], [1.275, 2.51, 14.874], [1.25, 4.724, 17.014], [3.769, 2.942, 17.014], [-0.822, 2.367, 17.386], [-3.339, 4.148, 17.387], [-0.785, 4.621, 19.448], [1.733, 2.842, 19.446], [-2.857, 2.266, 19.82], [-0.338, 0.486, 19.819]]}}], "notes_on_the_results": {"notes": ["at hole barriers under 0.59 eV the Fermi level is inside r²SCAN's own valence band, whose holes may hold the barrier up"]}, "run_times": ["structure search with the learned potential PET-MAD (152 atoms): 1,005 s on 16 vCPUs (AMD EPYC).", "r²SCAN relaxation in our DFT code (152 atoms): 154 s on 16 vCPUs (AMD EPYC).", "r²SCAN single point in our DFT code (152 atoms): 466 s on 16 vCPUs (AMD EPYC)."]}